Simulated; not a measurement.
{"formula": "Sr6Ag5Sn", "space_group": "Cmmm", "property": "Bader charges", "method": {"name": "r²SCAN, with Bader's analysis of the density", "program": "our DFT code", "known_error": "In our tests on over 100 crystals, our DFT code's and VASP's mean charges of an element differed by 0.01 e in the median, and by about 0.3 e at most, in perchlorates, where our DFT code's match a calculation with all the electrons."}, "notes": ["Sites are numbered by element in the order of the structure's list, and are given only where an element's atoms differ by 0.05 e or more.", "A Bader charge is not an oxidation state: in a salt it's usually smaller, and in an alloy it also counts how the atoms share the space.", "Our own script averages the atoms' charges, and gives any maximum of the density on a bond between two like atoms of a non-metal or metalloid to those atoms.", "Electrons between the atoms, as in an electride, count as an atom's unless the density has a maximum there.", "The values leave out spin–orbit coupling."], "structure": {"cell": {"a": 5.513, "b": 16.54, "c": 7.979}, "sites": [["Sr", "4k", 0, 0, 0.2465], ["Sr", "8n", 0, 0.3333, 0.2502], ["Ag", "2b", 0.5, 0, 0], ["Ag", "4i", 0, 0.1659, 0], ["Ag", "4j", 0, 0.1653, 0.5], ["Sn", "2c", 0.5, 0, 0.5]], "relaxed_in": "r²SCAN", "starting_structure": "a calculated one from the Alexandria database"}, "values": {"mean_charges_e": {"Sr": 1.3, "Ag": -1.21, "Sn": -1.79}, "charges_of_unlike_sites_e": {"Ag1": -1.18, "Ag2": -1.29, "Ag3": -1.14}, "mean_basin_volumes_Å3": {"Sr": 21.4, "Ag": 37.8, "Sn": 46.4}}, "ground_state": {"method": "r²SCAN", "program": "our DFT code", "energy_above_hull_meV_per_atom": 74, "magnetic_order": "none"}, "run_times": {"this_property": ["Our DFT code, r²SCAN single point with Bader charges (12 atoms, 300 k-points): 15 s on 16 vCPUs (AMD EPYC)."]}}